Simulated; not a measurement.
{"formula": "InAs", "space_group": "F-43m", "property": "the optical frequencies, with the atoms that move in each", "method": {"name": "lattice dynamics at Γ, starting from the crystal as relaxed in PBE0", "program": "our DFT code", "run_in": "PBE0", "as_run": ["Our DFT code calculated the vibrations at Γ by perturbation theory in PBE0, for the relaxed crystal."], "in_general": "The harmonic frequencies at the zone centre of the primitive cell are calculated in the ground state's own method and magnetic order, for a metal or an insulator. They leave out the longitudinal shift, anharmonicity and the rest of the zone, so they can't show that a crystal is stable. Against 15 or more crystals' measurements, r²SCAN's and HSE06's highest frequency was typically 2 or 3% off, more if soft. Our DFT code gives the force constants, or VASP the forces on displaced atoms, from which our own scripts take them. The scripts impose the crystal's symmetry and the acoustic sum rule, and find the modes."}, "notes": ["Our DFT code calculated the vibrations at Γ by perturbation theory in PBE0, for the relaxed crystal."], "values": {"lowest_optical_vibration_at_Γ_in_cm⁻¹": 215, "highest_vibration_at_Γ_without_the_longitudinal_shift_in_cm⁻¹": 215}, "structure": {"cell": {"a": 6.101}, "sites": [["In", "4a", 0, 0, 0], ["As", "4c", 0.25, 0.25, 0.25]], "relaxed_in": "PBE0", "starting_structure": "a measured one from the Crystallography Open Database"}, "notes_on_the_results": {"notes": ["Optical vibrations at Γ in cm⁻¹: 215 (×3). Its kinetic energy is 61% As and 39% In. In a polar crystal these are the transverse frequencies.", "Each element's frequency in cm⁻¹, if one of its atoms moved in every primitive cell, all in step, with the other atoms held, as a root mean square over sites and directions: In 135 and As 167. The root mean square of all the frequencies at Γ, with the three acoustic ones as zero, is 152 cm⁻¹."]}, "run_times": {"this_calculation": ["Our DFT code, PBE0 DFPT Γ-point phonons with their ground state (2 atoms, 9×9×9 k-mesh): 67 s on 32 vCPUs (AMD EPYC)."]}}